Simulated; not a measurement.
{"formula": "PdPt", "space_group": "R-3m", "property": "relaxed structure and formation energy", "method": {"name": "r²SCAN", "program": "dft", "known_error": "On alloys and other crystals with few anions or none in our tests, it missed measured formation enthalpies by 0.05 eV per atom and volumes by 1.5% on average. Its competing phases and elements may have used any of our builds. Put on one zero, their energies agreed within 0.13 meV per atom in nine of ten, but about one magnetic run in fifty ended in another state."}, "notes": ["A learned potential took the relaxation's first steps, and DFT finished it. No distortion of lower symmetry was looked for, except any that an order of spins or orbitals brings, so the crystal may be unstable against one.", "The values with spin–orbit coupling rest on a further run, with no atom moved. All the others leave it out.", "The hull is built from a list of measured and predicted phases of these elements, in the same method. Most of those were relaxed by a learned potential and then loosely by DFT, which in a few left the potential's cell as it was.", "In our tests the cohesive energies of 22 transition metals missed by 0.4 eV per atom on average, and a compound carries its elements' errors in proportion.", "The states at the Fermi level are averaged over about 0.1 eV.", "The formation energy is relative to fcc Pd (ferromagnetic in r²SCAN, unlike the real metal; the moments lower that metal by about 10 meV per Pd atom) and fcc Pt.", "The relaxed crystal is itself among the listed phases, one from the Materials Project."], "caution": "Some of these results are doubtful; see the notes after them.", "structure": {"cell": {"a": 2.763, "c": 13.669}, "sites": [["Pd", "3a", 0, 0, 0], ["Pt", "3b", 0, 0, 0.5]], "relaxed_in": "r²SCAN", "before_relaxation": {"source": "a calculated one from the Materials Project", "space_group": "R-3m", "cell": {"a": 2.767, "c": 13.681}, "sites": [["Pd", "3a", 0, 0, 0], ["Pt", "3b", 0, 0, 0.5]]}}, "values": {"formation_energy_eV_per_atom": -0.037, "energy_above_hull_meV_per_atom": 0, "cohesive_energy_eV_per_atom": 4.93, "band_gap_eV": 0.0, "states_at_fermi_level_per_eV_per_atom": 1.8, "unenhanced_sommerfeld_coefficient_mJ_per_K2_per_mol_of_atoms": 4.25, "density_g_per_cm3": 16.62, "volume_Å3_per_atom": 15.06, "magnetic_order": "none", "formation_energy_with_spin_orbit_eV_per_atom": -0.044, "band_gap_with_spin_orbit_eV": 0.0, "states_at_fermi_level_with_spin_orbit_per_eV_per_atom": 1.58, "dimensions_of_bonding": 3, "is_polar": false, "nearest_neighbours_Å": {"Pd–Pd": 2.76, "Pt–Pt": 2.76}, "neighbours": {"Pd": "6 Pd at 2.76 Å and 6 Pt at 2.78 Å [cuboctahedron]", "Pt": "6 Pt at 2.76 Å and 6 Pd at 2.78 Å [cuboctahedron]"}, "lowest_mixture_of_other_formulas": [{"formula": "Pd5Pt3", "space_group": "R-3m", "share_of_atoms": 0.5, "formation_energy_eV_per_atom": -0.035, "structure_is_from": "Alexandria"}, {"formula": "Pd3Pt5", "space_group": "R-3m", "share_of_atoms": 0.5, "formation_energy_eV_per_atom": -0.036, "structure_is_from": "Alexandria"}], "energy_above_that_mixture_meV_per_atom": -1}, "notes_on_the_results": {"notes": ["Another structure of this formula, one built by analogy with a form of NiPt, in space group P4/mmm, lies 5 meV per atom above the crystal, which counts as a tie, and has nearly the same volume.", "No lower state came from starting with parallel or opposed spins. The first, coarse run had moments, which died in the relaxation.", "Spin–orbit coupling's change in the states at the Fermi level is so large that it may come from a sharp peak in the density of states, and is then unreliable."]}, "run_times": {"relaxation_and_ground_state": ["The learned potential PET-MAD, first guess at the structure, which DFT may not use (2 atoms): 12 s on 4 vCPUs (AMD EPYC).", "r²SCAN single point, 9 runs: from 5 s (2 atoms, 256 k-points, spin-polarised) to 14 s (4 atoms, 1,568 k-points, spin-polarised, light settings) on 4 vCPUs (AMD EPYC), summing to 84 s.", "r²SCAN single point, 5 runs (4 atoms, spin-polarised, light settings): from 8 s (1,458 k-points) to 11 s (1,568 k-points) on 16 vCPUs (AMD EPYC), summing to 48 s.", "r²SCAN relaxation, 3 runs (2 atoms, 5 steps): from 15 s (6,912 k-points) to 20 s (2,916 k-points, spin-polarised) on 4 vCPUs (AMD EPYC), summing to 52 s.", "r²SCAN single point with band energies (2 atoms, 1,372 k-points, bands at 663 k-points): 9 s on 4 vCPUs (AMD EPYC).", "r²SCAN single point with density of states (2 atoms, 5,324 k-points): 9 s on 4 vCPUs (AMD EPYC).", "r²SCAN+SOC single point with density of states (2 atoms, 5,324 k-points): 13 s on 16 vCPUs (AMD EPYC).", "Together these used 27 vCPU-minutes."]}}